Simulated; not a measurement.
{"formula": "Co5Ga6", "space_group": "Immm", "property": "magnetic ground state among collinear orders", "method": {"name": "r²SCAN", "program": "dft", "known_error": "On metals of V to Ni other than oxides and halides in our tests, it told rightly whether a magnet has a net moment or is an antiferromagnet in 82 of 96, made strong magnets' net moments 14% too large on average, and gave moments to 13 of 22 that have no magnetic order. Its competing phases and elements may have used one too. Put on one zero, their energies agreed within 0.13 meV per atom in nine of ten, but about one magnetic run in fifty ended in another state."}, "notes": ["The moments are spins alone, and a site's is that within a sphere whose radius is about 0.4 of its atom's shortest bond.", "A label such as Co1 counts that element's sites, in the structure's order.", "r²SCAN puts the magnetic metals Cr, Fe and Co too low in energy beside many of their compounds, so one that has been made can seem unstable, most of all where that element is among its competing phases.", "r²SCAN can give a metal moments that are too large, or that the real one lacks, and can choose the wrong order."], "caution": "Some of these results are doubtful; see the notes after them.", "values": {"magnetic_order": "antiferromagnetic", "kind_of_order_is_decided_in_this_method": true, "net_moment_μB_per_formula_unit": 0.0, "site_moments_μB": {"Co1": [0.74, -0.74], "Co2": [0.8, -0.8], "Co3": [0.52, -0.52]}, "list_of_orders": [{"order": "the ground state's order (spins opposed in all of the Co2–Co3 pairs at 2.80 Å, half of the Co1–Co3 pairs at 2.80 Å, half of the Co2–Co3 pairs at 2.82 Å, half of the Co2–Co2 pairs at 3.90 Å and all of the Co1–Co2 pairs at 3.93 Å)", "energy_meV_per_magnetic_atom": -8.1}, {"order": "spins opposed in none of the Co2–Co3 pairs at 2.80 Å, all of the Co1–Co3 pairs at 2.80 Å, all of the Co2–Co3 pairs at 2.82 Å, all of the Co2–Co2 pairs at 3.90 Å and none of the Co1–Co2 pairs at 3.93 Å (0.2 to 0.8 μB on Co)", "energy_meV_per_magnetic_atom": -7.6}, {"order": "spins opposed in all of the Co2–Co2 pairs at 3.90 Å and none of the Co1–Co2 pairs at 3.93 Å (0.7 μB on only 3/5 of the Co)", "energy_meV_per_magnetic_atom": -7.6}, {"order": "spins opposed in none of the Co2–Co2 pairs at 3.90 Å and all of the Co1–Co2 pairs at 3.93 Å (0.3 to 0.7 μB on only 3/5 of the Co)", "energy_meV_per_magnetic_atom": 0}]}, "structure": {"cell": {"a": 4.039, "b": 5.594, "c": 12.073}, "sites": [["Co", "2a", 0, 0, 0], ["Co", "4i", 0, 0, 0.3277], ["Co", "4j", 0.5, 0, 0.1626], ["Ga", "4h", 0, 0.2353, 0.5], ["Ga", "8l", 0, 0.2575, 0.1622]], "relaxed_in": "r²SCAN", "starting_structure": "a calculated one from the Alexandria database"}, "ground_state": {"method": "r²SCAN", "program": "dft", "energy_above_hull_meV_per_atom": 11}, "notes_on_the_results": {"notes": ["By their coarse meshes of k-points, the list's energies can be several meV off.", "Spins are opposed in all of the Co2–Co3 pairs at 2.80 Å and in half of the Co1–Co3 pairs at 2.82 Å.", "This is the lowest state found from 12 collinear starts. The list's distances and energies, per Co, are from rougher runs with fewer k-points, on the structure relaxed from parallel spins. With the two compared states relaxed and with the full k-points, this state lies 10.7 meV per Co below the state that parallel spins led to. Some spins of a parallel start turned over by themselves, so there is no relaxed parallel state to compare with. The list leaves out further states, from +0.1 up.", "In its magnetic order, a distortion strains the crystal by up to 0.5% and shifts atoms by up to 0.01 Å, which is averaged out in the structure that is given."]}}